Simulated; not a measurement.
{"material": "AgMg(110) on HfO₂(210) (polar orthorhombic hafnia structure)", "family": "metal films on oxides and halides", "design": {"metal": "AgMg(110)", "substrate": "o-HfO2(210)"}, "interface": "AgMg(110) on HfO₂(210) (polar orthorhombic hafnia structure)", "metal_structure": "caesium chloride", "model": "A clean film on a clean face, at 0 K. It is strained to a common cell with at least six of its atoms to a layer, and never to a smaller one or a multiple of that, even where the two lattices match, so it usually meets the face at many different sites. The work of adhesion is the work to part them, or twice the metal's surface energy if that is less. The contact angle follows from it by the Young–Dupré equation.", "method": "r²SCAN+rVV10 with PAW at 450 eV, in the DFT code. The learned potential PET-MAD searched for the face's reconstruction and the film's placing, and DFT relaxed the lowest that it found, with the ceramic's lower half held and the film's outer layers rigid. There is no dipole correction. Each material's crystal and surface energy, and an insulator's band edges, were calculated once beforehand, and aren't among this design's timed runs.", "check_against_measurements": {"summary": "The work of adhesion was compared with published wetting, mostly read at second hand (Harding 1970, Ogino 1973, Li 1992, Gladkikh 2015, and others). Nearly all is of liquid drops, whose works were divided by 0.78, the median ratio of the liquids' measured tensions to the calculated surface energies. On 46 pairs, changes were 0.73 J/m² off, against 0.84 for predicting none, but changes of substrate alone were no better than predicting none, and Fe, Co and Ni on silica came out about 1 J/m² too low. So the least change is supported only for a change of metal. A single contact angle, fitted to all pairs, does better, at 0.60. Pairs that reacted in the laboratory were left out, though some are allowed here, such as Ti on MgO. The angle was not scored, and the height and the barrier are unchecked. Three pairs that were found later, on Y₂O₃ and BaTiO₃, were missed by 0.4 to 0.6 J/m², and leave those figures nearly as they are. Only 16 of the listed crystals were compared, so the rest are unchecked, as are films of Sb, Bi and compounds.", "properties": {"work of adhesion": {"bar": "missed, with an error in a change of 0.73 J/m² where at most 0.45 was allowed, and 73% of signs right where 80% were needed", "least_change_taken_as_resolved": "0.8 J/m²"}}, "failed": {"a work of adhesion's change between two substrates": "an error in a change of 0.68 J/m², against a bar of 0.45 and 0.60 for predicting no change"}}, "known_limit": "The work to part is the strained film's, while the metal's surface energy is the unstrained one. The contact angle, the cap on the work of adhesion and any interface energy therefore mix the two, and may be biased where the strain changes the film's area by over 5%, as it does in this cell. The size of that bias wasn't calculated.", "warnings": ["To fit the cell, the film is strained by over 7% in one direction, far more than a thick film would hold. The work to part is that strained film's, while the metal's surface energy, which sets the contact angle and caps the work of adhesion, is the unstrained one.", "The film is perfectly ordered, and none of its elements is let gather at a face. Its contact angle is only formal."], "caution": "Some of these results are doubtful; see the notes after them.", "work_of_adhesion_J_per_m2": 1.43, "work_to_part_J_per_m2": 1.43, "work_to_part_before_sides_relax_J_per_m2": 2.21, "work_to_part_by_PET_MAD_J_per_m2": 1.35, "given_back_as_sides_relax_J_per_m2": {"film": 0.3, "ceramic": 0.48}, "contact_angle_degrees": 72, "metal_surface_energy_J_per_m2": 1.09, "ceramic_surface_energy_mean_of_both_faces_J_per_m2": 1.91, "first_layer_above_highest_ceramic_atom_angstrom": 1.71, "first_layer_to_nearest_ceramic_atom": {"Ag–O": {"least_angstrom": 3.01, "mean_angstrom": 3.22, "film_atoms": 7, "film_atoms_near_the_least": 6, "near_means_within_angstrom": 0.35}, "Ag–Hf": {"least_angstrom": 2.78, "mean_angstrom": 3.08, "film_atoms": 7, "film_atoms_near_the_least": 4, "near_means_within_angstrom": 0.35}, "Mg–O": {"least_angstrom": 1.98, "mean_angstrom": 2.07, "film_atoms": 7, "film_atoms_near_the_least": 7, "near_means_within_angstrom": 0.35}, "Mg–Hf": {"least_angstrom": 2.98, "mean_angstrom": 3.22, "film_atoms": 7, "film_atoms_near_the_least": 5, "near_means_within_angstrom": 0.35}}, "in_the_top_angstrom_of_a_cell_of_the_bare_face": "4 O and 2 Hf", "area_angstrom2": 114.2, "film_principal_strains": [0.0851, -0.0165], "angle_as_laid_between_film_shortest_in_plane_bond_and_face_shortest_repeat_degrees": 32.7, "k_mesh": [5, 1, 1], "electron_barrier_with_HSE06_edges_eV": 1.77, "ceramic_HSE06_gap_on_its_mesh_eV": 6.14, "barrier_range_over_the_middle_atoms_eV": 0.78, "barrier_definition": "The bulk's HSE06 conduction edge, lined up on the electrostatic potential at the slab's middle atoms, less the slab's r²SCAN+rVV10 Fermi level. The range is the span of those atoms' line-ups. That span is between single sites of a thin, relaxed slab, and isn't the mean's error. In 173 test designs the innermost atoms alone moved the mean by at most about 0.25 eV.", "bulk_HSE06_and_r2SCAN_edges_seconds_on_16_CPUs": 103, "crystals": ["HfO₂ is indexed in Pca21, with a = 5.230 Å, b = 5.018 Å, c = 5.045 Å, as DFT relaxed it. It started from the Materials Project's entry mp-685097, which PET-MAD relaxed first.", "AgMg is indexed in Pm-3m, with a = 3.288 Å, as DFT relaxed it. It started from the Crystallography Open Database's entry 1509456, which PET-MAD relaxed first."], "structure_relaxed_by_PET_MAD": {"cell_angstrom": [[0.0, 5.045, 0.0], [-22.634, 0.0, 0.0], [0.0, 0.0, 28.662]], "elements": ["O", "O", "Hf", "Hf", "Hf", "Hf", "O", "O", "O", "O", "O", "O", "O", "O", "O", "O", "O", "O", "Hf", "Hf", "Hf", "Hf", "O", "O", "O", "O", "Hf", "Hf", "Hf", "Hf", "O", "O", "O", "O", "O", "O", "O", "O", "O", "O", "O", "O", "Hf", "Hf", "Hf", "Hf", "O", "O", "O", "O", "Hf", "Hf", "Hf", "Hf", "O", "O", "O", "O", "O", "O", "O", "O", "O", "O", "O", "O", "Hf", "Hf", "Hf", "Hf", "O", "O", "O", "O", "Hf", "Hf", "Hf", "Hf", "O", "O", "O", "O", "O", "O", "O", "O", "O", "O", "O", "O", "Hf", "Hf", "Hf", "Hf", "O", "O", "Mg", "Mg", "Mg", "Mg", "Mg", "Mg", "Mg", "Ag", "Ag", "Ag", "Ag", "Ag", "Ag", "Ag", "Mg", "Mg", "Mg", "Mg", "Mg", "Mg", "Mg", "Ag", "Ag", "Ag", "Ag", "Ag", "Ag", "Ag", "Mg", "Mg", "Mg", "Mg", "Mg", "Mg", "Mg", "Ag", "Ag", "Ag", "Ag", "Ag", "Ag", "Ag", "Mg", "Mg", "Mg", "Mg", "Mg", "Mg", "Mg", "Ag", "Ag", "Ag", "Ag", "Ag", "Ag", "Ag"], "positions_angstrom": [[-1.118, 0.884, 5.508], [-12.435, 0.884, 5.508], [-11.105, 2.067, 6.302], [-22.422, 2.067, 6.302], [-5.376, 0.134, 6.146], [-16.693, 0.134, 6.146], [-6.917, 1.157, 5.5], [-18.234, 1.157, 5.5], [-3.79, 1.349, 6.277], [-15.107, 1.349, 6.277], [-3.675, 3.916, 6.505], [-14.992, 3.916, 6.505], [-9.489, 0.938, 6.467], [-20.806, 0.938, 6.467], [-9.478, 3.449, 6.583], [-20.796, 3.449, 6.583], [-6.132, 3.438, 6.861], [-17.449, 3.438, 6.861], [-7.842, 2.287, 6.874], [-19.159, 2.287, 6.874], [-2.191, 0.112, 7.008], [-13.508, 0.112, 7.008], [-0.951, 3.43, 7.223], [-12.268, 3.43, 7.223], [-5.636, 0.897, 7.959], [-16.953, 0.897, 7.959], [-4.301, 2.605, 7.928], [-15.618, 2.605, 7.928], [-9.731, 4.888, 8.193], [-21.048, 4.888, 8.193], [-0.27, 0.979, 8.012], [-11.587, 0.979, 8.012], [-8.145, 1.214, 8.583], [-19.462, 1.214, 8.583], [-8.065, 3.75, 8.79], [-19.382, 3.75, 8.79], [-2.804, 1.268, 8.686], [-14.121, 1.268, 8.686], [-2.764, 3.77, 8.994], [-14.081, 3.77, 8.994], [-10.512, 3.242, 9.258], [-21.829, 3.242, 9.258], [-1.077, 2.526, 9.221], [-12.394, 2.526, 9.221], [-6.578, 0.004, 9.523], [-17.895, 0.004, 9.523], [-5.469, 3.215, 9.529], [-16.786, 3.215, 9.529], [-9.98, 0.715, 10.252], [-21.307, 0.73, 10.268], [-8.824, 2.476, 10.27], [-20.141, 2.469, 10.267], [-2.974, 0.038, 10.526], [-14.284, 0.054, 10.53], [-4.855, 0.75, 10.561], [-16.168, 0.771, 10.539], [-1.322, 1.265, 10.836], [-12.627, 1.289, 10.879], [-1.222, 3.789, 11.108], [-12.564, 3.822, 11.103], [-7.319, 1.213, 11.068], [-18.65, 1.199, 11.053], [-7.242, 3.73, 11.25], [-18.512, 3.708, 11.276], [-3.718, 3.492, 11.812], [-15.08, 3.546, 11.834], [-5.582, 2.451, 11.566], [-16.873, 2.424, 11.578], [-11.008, 0.017, 11.837], [-22.36, -0.002, 11.836], [-9.807, 3.314, 11.866], [-21.046, 3.368, 11.916], [-3.076, 0.887, 12.593], [-14.469, 0.995, 12.622], [-1.914, 2.578, 12.672], [-13.206, 2.628, 12.68], [-7.459, 4.875, 12.897], [-18.832, 4.855, 12.89], [-9.293, 0.796, 12.975], [-20.58, 0.801, 12.975], [-5.849, 1.033, 13.184], [-17.217, 0.996, 13.133], [-5.802, 3.571, 13.337], [-17.168, 3.529, 13.498], [-0.385, 1.331, 13.207], [-11.784, 1.286, 13.361], [-0.353, 3.775, 13.638], [-11.584, 3.811, 13.551], [-8.318, 3.508, 14.22], [-19.7, 3.582, 14.414], [-10.006, 2.508, 13.81], [-21.365, 2.466, 13.756], [-4.284, 4.799, 13.665], [-15.602, 4.813, 13.698], [-2.94, 3.292, 14.388], [-14.092, 3.526, 14.307], [-7.692, 2.988, 16.032], [-12.004, 5.084, 15.044], [-14.294, 2.847, 16.142], [-17.763, 3.147, 15.413], [-20.581, 3.798, 16.305], [-23.818, 3.773, 15.52], [-26.884, 2.85, 16.015], [-9.309, 0.449, 16.278], [-10.986, 2.681, 16.538], [-16.089, 0.555, 16.356], [-19.01, 0.979, 16.493], [-22.11, 1.351, 16.402], [-25.755, 0.47, 16.448], [-28.593, 0.481, 16.3], [-7.716, 0.849, 18.509], [-11.068, 0.612, 18.468], [-14.22, 0.686, 18.437], [-17.44, 0.832, 18.68], [-20.684, 0.94, 18.645], [-23.964, 1.064, 18.497], [-27.179, 0.915, 18.665], [-9.211, 3.432, 18.52], [-12.766, 3.22, 18.533], [-15.882, 3.258, 18.349], [-18.86, 3.389, 18.352], [-22.555, 3.692, 18.221], [-25.534, 3.46, 18.456], [-28.7, 3.325, 18.301], [-7.753, 3.368, 20.838], [-10.986, 3.368, 20.838], [-14.22, 3.368, 20.838], [-17.453, 3.368, 20.838], [-20.686, 3.368, 20.838], [-23.92, 3.368, 20.838], [-27.153, 3.368, 20.838], [-9.369, 0.846, 20.838], [-12.603, 0.846, 20.838], [-15.836, 0.846, 20.838], [-19.07, 0.846, 20.838], [-22.303, 0.846, 20.838], [-25.537, 0.846, 20.838], [-28.77, 0.846, 20.838], [-7.753, 0.846, 23.162], [-10.986, 0.846, 23.162], [-14.22, 0.846, 23.162], [-17.453, 0.846, 23.162], [-20.686, 0.846, 23.162], [-23.92, 0.846, 23.162], [-27.153, 0.846, 23.162], [-9.369, 3.368, 23.162], [-12.603, 3.368, 23.162], [-15.836, 3.368, 23.162], [-19.07, 3.368, 23.162], [-22.303, 3.368, 23.162], [-25.537, 3.368, 23.162], [-28.77, 3.368, 23.162]]}, "structure_relaxed_by_DFT": {"cell_angstrom": [[0.0, 5.045, 0.0], [-22.634, 0.0, 0.0], [0.0, 0.0, 28.662]], "elements": ["O", "O", "Hf", "Hf", "Hf", "Hf", "O", "O", "O", "O", "O", "O", "O", "O", "O", "O", "O", "O", "Hf", "Hf", "Hf", "Hf", "O", "O", "O", "O", "Hf", "Hf", "Hf", "Hf", "O", "O", "O", "O", "O", "O", "O", "O", "O", "O", "O", "O", "Hf", "Hf", "Hf", "Hf", "O", "O", "O", "O", "Hf", "Hf", "Hf", "Hf", "O", "O", "O", "O", "O", "O", "O", "O", "O", "O", "O", "O", "Hf", "Hf", "Hf", "Hf", "O", "O", "O", "O", "Hf", "Hf", "Hf", "Hf", "O", "O", "O", "O", "O", "O", "O", "O", "O", "O", "O", "O", "Hf", "Hf", "Hf", "Hf", "O", "O", "Mg", "Mg", "Mg", "Mg", "Mg", "Mg", "Mg", "Ag", "Ag", "Ag", "Ag", "Ag", "Ag", "Ag", "Mg", "Mg", "Mg", "Mg", "Mg", "Mg", "Mg", "Ag", "Ag", "Ag", "Ag", "Ag", "Ag", "Ag", "Mg", "Mg", "Mg", "Mg", "Mg", "Mg", "Mg", "Ag", "Ag", "Ag", "Ag", "Ag", "Ag", "Ag", "Mg", "Mg", "Mg", "Mg", "Mg", "Mg", "Mg", "Ag", "Ag", "Ag", "Ag", "Ag", "Ag", "Ag"], "positions_angstrom": [[-1.118, 0.884, 5.508], [-12.435, 0.884, 5.508], [-11.105, 2.067, 6.302], [-22.422, 2.067, 6.302], [-5.376, 0.134, 6.146], [-16.693, 0.134, 6.146], [-6.917, 1.157, 5.5], [-18.234, 1.157, 5.5], [-3.79, 1.349, 6.277], [-15.107, 1.349, 6.277], [-3.675, 3.916, 6.505], [-14.992, 3.916, 6.505], [-9.489, 0.938, 6.467], [-20.806, 0.938, 6.467], [-9.478, 3.449, 6.583], [-20.796, 3.449, 6.583], [-6.132, 3.438, 6.861], [-17.449, 3.438, 6.861], [-7.842, 2.287, 6.874], [-19.159, 2.287, 6.874], [-2.191, 0.112, 7.008], [-13.508, 0.112, 7.008], [-0.951, 3.43, 7.223], [-12.268, 3.43, 7.223], [-5.636, 0.897, 7.959], [-16.953, 0.897, 7.959], [-4.301, 2.605, 7.928], [-15.618, 2.605, 7.928], [-9.731, 4.888, 8.193], [-21.048, 4.888, 8.193], [-0.27, 0.979, 8.012], [-11.587, 0.979, 8.012], [-8.145, 1.214, 8.583], [-19.462, 1.214, 8.583], [-8.065, 3.75, 8.79], [-19.382, 3.75, 8.79], [-2.804, 1.268, 8.686], [-14.121, 1.268, 8.686], [-2.764, 3.77, 8.994], [-14.081, 3.77, 8.994], [-10.512, 3.242, 9.258], [-21.829, 3.242, 9.258], [-1.077, 2.526, 9.221], [-12.394, 2.526, 9.221], [-6.578, 0.004, 9.523], [-17.895, 0.004, 9.523], [-5.469, 3.215, 9.529], [-16.786, 3.215, 9.529], [-9.96, 0.69, 10.219], [-21.289, 0.714, 10.23], [-8.82, 2.475, 10.292], [-20.133, 2.465, 10.29], [-2.966, 0.027, 10.554], [-14.283, 0.049, 10.563], [-4.848, 0.739, 10.539], [-16.16, 0.768, 10.51], [-1.298, 1.242, 10.792], [-12.604, 1.279, 10.847], [-1.204, 3.774, 11.085], [-12.554, 3.816, 11.084], [-7.306, 1.233, 11.043], [-18.631, 1.222, 11.018], [-7.245, 3.758, 11.259], [-18.487, 3.734, 11.294], [-3.69, 3.437, 11.75], [-15.062, 3.518, 11.795], [-5.572, 2.469, 11.574], [-16.862, 2.423, 11.6], [-10.995, 0.008, 11.838], [-22.342, -0.014, 11.831], [-9.844, 3.269, 11.834], [-21.038, 3.352, 11.887], [-3.023, 0.839, 12.577], [-14.441, 0.964, 12.586], [-1.909, 2.583, 12.682], [-13.189, 2.628, 12.68], [-7.428, 4.9, 12.934], [-18.818, 4.837, 12.945], [-9.288, 0.779, 12.911], [-20.563, 0.802, 12.902], [-5.788, 1.061, 13.123], [-17.174, 0.972, 13.065], [-5.763, 3.598, 13.32], [-17.131, 3.512, 13.529], [-0.377, 1.33, 13.165], [-11.779, 1.279, 13.344], [-0.334, 3.785, 13.596], [-11.561, 3.816, 13.53], [-8.291, 3.458, 14.109], [-19.702, 3.561, 14.35], [-9.998, 2.485, 13.805], [-21.363, 2.445, 13.75], [-4.261, 4.824, 13.701], [-15.585, 4.818, 13.734], [-2.909, 3.293, 14.347], [-14.059, 3.528, 14.281], [-7.656, 3.035, 15.958], [-12.024, 5.071, 15.053], [-14.127, 2.8, 16.124], [-17.674, 3.167, 15.514], [-20.563, 3.844, 16.256], [-23.763, 3.913, 15.516], [-26.859, 2.837, 16.021], [-9.219, 0.529, 16.189], [-10.938, 2.786, 16.51], [-16.064, 0.7, 16.306], [-18.958, 0.968, 16.427], [-22.044, 1.39, 16.346], [-25.86, 0.417, 16.405], [-28.718, 0.492, 16.239], [-7.716, 0.926, 18.48], [-11.069, 0.593, 18.348], [-14.216, 0.566, 18.367], [-17.44, 0.674, 18.628], [-20.671, 0.874, 18.594], [-23.956, 0.971, 18.371], [-27.19, 0.931, 18.623], [-9.142, 3.495, 18.461], [-12.734, 3.129, 18.528], [-15.939, 3.142, 18.181], [-18.911, 3.259, 18.348], [-22.471, 3.541, 18.29], [-25.514, 3.441, 18.418], [-28.713, 3.406, 18.307], [-7.744, 3.353, 20.767], [-10.977, 3.353, 20.767], [-14.21, 3.353, 20.767], [-17.444, 3.353, 20.767], [-20.677, 3.353, 20.767], [-23.911, 3.353, 20.767], [-27.144, 3.353, 20.767], [-9.36, 0.831, 20.767], [-12.594, 0.831, 20.767], [-15.827, 0.831, 20.767], [-19.061, 0.831, 20.767], [-22.294, 0.831, 20.767], [-25.527, 0.831, 20.767], [-28.761, 0.831, 20.767], [-7.744, 0.831, 23.092], [-10.977, 0.831, 23.092], [-14.21, 0.831, 23.092], [-17.444, 0.831, 23.092], [-20.677, 0.831, 23.092], [-23.911, 0.831, 23.092], [-27.144, 0.831, 23.092], [-9.36, 3.353, 23.092], [-12.594, 3.353, 23.092], [-15.827, 3.353, 23.092], [-19.061, 3.353, 23.092], [-22.294, 3.353, 23.092], [-25.527, 3.353, 23.092], [-28.761, 3.353, 23.092]]}, "notes_on_the_results": {"warnings": ["The first layer's atoms have moved sideways against one another by 0.9 Å in rms, so that layer has turned or rearranged under the rest of the film, and the results are for that structure. In PET-MAD this placing takes 1.35 J/m² to part, against a median of 1.35 for all 16."]}, "run_times": ["search of a film's placings with PET-MAD (152 atoms): 564 s on 16 vCPUs (AMD EPYC).", "r²SCAN+rVV10 relaxation of a slab, 5 runs (56 to 152 atoms): 105 to 1,392 s each on 16 vCPUs (AMD EPYC, Intel Xeon).", "r²SCAN+rVV10 levels of a slab (152 atoms): 277 s on 16 vCPUs (Intel Xeon)."]}